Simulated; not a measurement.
{"material": "amorphous SiO₂/largely crystalline HfO₂ with an oxide layer of 50% Ca and 50% Zr", "family": "dipole layers between amorphous silica and largely crystalline hafnia", "design": {"dopant": "Zr", "codopant": "Ca", "share": 50}, "added_cations_1e14_per_cm2": {"Ca": 3.63, "Zr": 3.63}, "method": "Learned potentials made this structure. NEP89 quenched the two films, and PET-MAD relaxed them, and then, with every mass set to 25 u, melted the middle of the stack at 5000 K, held it at 3200 K for 4.5 ps, cooled it to 1400 K in 9 ps and then to 100 K, and relaxed it. r²SCAN at 500 eV (PAW, Γ point, dipole correction) then relaxed it for up to 12 steps, towards 0.12 eV/Å. Atoms tagged 0 stayed where the potentials put them, and those tagged 2 moved as one body. The undoped stacks' and crystalline oxides' values were calculated beforehand in the DFT code, with the same PAW files. A threshold shift is the vacuum step of a blank, which is the same stack with a layer of HfO₂, less this stack's.", "check_against_measurements": "This method missed its check: for six elements, differences between mean shifts were 0.32 V off, where 0.25 was allowed and predicting no change gives 0.44. That supports a large change's direction, and not its size. The other quantities are unchecked. No measured shift was compared for Ca. No measured shift was compared for Zr.", "limits": "There is no silicon channel, gate metal or fixed charge, and the layer was put at the interface by hand. The potentials have no explicit long-range electrostatics. PET-MAD's energies favour large dipoles more than r²SCAN's do, so it probably exaggerates differences between layers. The slab's free faces can set its gap. The melt's height is fixed by an assumed volume for each oxide, which the added thickness mostly repeats.", "note": "This is one small glass. Its step scatters from glass to glass by 0.6 to 1.2 V, depending on the layer, so only the mean of many is a prediction. A state's shares are as the DFT code divides it among the atoms, and another division would give other shares.", "zero_of_the_shifts": "The blank only adds HfO₂ to HfO₂, which should shift nothing, yet its vacuum step lies 0.26 ± 0.05 V from that of the stack with no layer, for an unknown cause. So the zero of these shifts is unsure by about that much, and those from the blank were mostly more negative than the measured ones.", "threshold_shift_of_all_cells_V": {"mean": -0.482, "standard_error": 0.075, "cells": 127, "mean_from_the_stack_with_no_layer": -0.213}, "r2SCAN": {"vacuum_step_hafnia_less_silica_eV": 0.647, "slab_gap_eV": 3.572, "highest_filled_state_shares": {"Si": 0.0, "O": 0.95, "Hf": 0.04, "Ca": 0.0, "Zr": 0.0}, "lowest_empty_state_shares": {"Si": 0.26, "O": 0.67, "Hf": 0.0, "Ca": 0.06, "Zr": 0.01}, "threshold_shift_V": -2.622, "largest_force_left_eV_per_angstrom": 0.054, "dopants": {"Ca": {"effective_coordination_number": 4.95, "oxygen_bond_angstrom": 2.34, "share_of_its_oxygens_on_Si": 0.7, "share_of_its_oxygens_on_Hf": 0.48}, "Zr": {"effective_coordination_number": 4.9, "oxygen_bond_angstrom": 2.063, "share_of_its_oxygens_on_Si": 0.73, "share_of_its_oxygens_on_Hf": 0.2}}, "Si_O_Si_bridges": 37, "oxygens_on_one_Si": 23, "O_O_bonds": 0}, "structure_from_the_learned_potentials": {"cell_angstrom": [10.5, 10.5, 29.0], "elements": "Si Si O O O Si O Si Si O O Si O O Si O O O O O O Si O O Si Si Si Si O O O Si O O O O Si O Si O O O O O Si O O O Si O O Si O Si O O Si O O O Si O Si O O O O O Si O Si O O O O Hf O Hf O Hf O O Hf O Hf Hf O O Hf O O O Hf O Hf O Hf O O O Hf O Hf O Hf Hf O Hf O O O O O O O O O O O O Hf O O O O Hf Hf O O Hf O O O Hf Hf Hf O Hf O O Hf O O O O O Ca Zr O O O O Ca O Ca Zr O Ca Zr O O Zr O O", "tags": "01101100010001111011011010111101100111011111110010010011101000001100010021211111222212222112121221111122111221211121212122121212122221222111221111111111111111111111", "positions_angstrom": [[5.265, 9.789, 6.354], [7.479, 5.82, 9.388], [5.962, 2.242, 12.894], [4.364, 3.748, 6.758], [8.552, 5.351, 10.51], [10.07, 3.071, 12.842], [2.082, 4.79, 7.409], [4.171, 7.804, 8.367], [0.012, 1.104, 7.081], [4.677, 10.49, 11.688], [4.382, 6.175, 8.086], [0.307, 8.926, 6.089], [2.952, 1.602, 7.564], [1.183, 0.256, 15.358], [0.224, 7.136, 12.498], [10.079, 4.361, 13.815], [4.446, 6.242, 12.038], [5.263, 8.869, 7.731], [0.73, 2.125, 13.348], [8.586, 2.336, 12.85], [6.665, 4.502, 8.879], [2.23, 6.698, 16.543], [1.798, 2.92, 9.293], [0.81, 10.486, 6.192], [10.433, 10.47, 16.457], [8.231, 9.89, 6.326], [8.951, 5.46, 14.177], [5.205, 7.303, 11.137], [6.496, 10.331, 15.166], [3.297, 2.087, 12.177], [0.596, 0.721, 8.579], [7.499, 10.389, 16.457], [7.491, 4.79, 14.152], [3.448, 6.298, 5.718], [4.139, 8.991, 5.428], [9.368, 8.38, 9.834], [3.196, 0.531, 11.629], [7.227, 2.338, 10.542], [2.056, 1.378, 8.897], [1.539, 7.236, 13.431], [0.469, 6.144, 11.151], [7.318, 6.504, 17.539], [6.47, 6.831, 10.16], [4.091, 4.005, 13.591], [10.112, 4.91, 10.461], [6.966, 0.946, 17.592], [1.498, 8.148, 5.298], [10.365, 4.466, 8.885], [7.302, 1.693, 12.04], [6.758, 9.815, 5.667], [2.825, 8.132, 7.509], [6.097, 3.259, 9.79], [8.307, 6.558, 8.178], [2.994, 7.885, 5.901], [10.386, 8.66, 12.151], [2.691, 0.467, 10.035], [4.61, 3.094, 12.395], [8.932, 0.849, 6.718], [9.253, 6.66, 13.102], [9.318, 9.075, 5.4], [3.603, 5.219, 6.979], [0.397, 2.699, 6.97], [4.455, 2.186, 7.365], [5.073, 0.924, 6.528], [5.06, 3.719, 10.958], [10.315, 3.563, 11.318], [5.297, 2.321, 8.764], [10.45, 8.149, 7.507], [1.056, 3.74, 8.079], [4.149, 7.966, 9.986], [9.045, 8.014, 8.337], [8.076, 9.159, 7.759], [2.088, 5.626, 23.642], [9.02, 6.139, 15.658], [9.083, 5.626, 23.639], [9.206, 7.537, 17.114], [3.389, 6.838, 17.719], [3.846, 5.797, 19.581], [7.323, 4.101, 18.289], [7.303, 0.382, 19.624], [9.076, 2.817, 23.698], [2.082, 0.376, 23.648], [0.334, 1.668, 23.276], [0.338, 0.414, 21.693], [2.122, 8.53, 18.464], [9.09, 9.505, 22.179], [9.088, 0.377, 23.65], [0.334, 3.14, 21.89], [3.835, 6.916, 23.274], [5.516, 6.252, 15.438], [5.564, 6.874, 19.458], [5.585, 8.066, 23.702], [7.314, 5.754, 19.512], [5.581, 0.375, 23.635], [2.222, 3.071, 18.164], [7.343, 0.409, 21.692], [2.086, 4.253, 22.171], [9.144, 4.531, 20.022], [2.117, 4.449, 20.013], [1.912, 1.68, 19.573], [7.035, 4.992, 16.193], [5.657, 9.725, 20.036], [9.081, 4.251, 22.173], [7.321, 5.662, 21.692], [0.395, 5.706, 19.548], [5.457, 3.071, 18.293], [2.176, 2.871, 16.139], [5.578, 4.256, 22.175], [2.088, 2.818, 23.699], [9.279, 6.914, 19.084], [2.085, 8.068, 23.7], [0.04, 1.465, 17.529], [2.033, 9.75, 20.069], [3.892, 1.782, 17.997], [7.34, 8.386, 21.89], [5.707, 1.715, 19.786], [5.581, 5.624, 23.653], [9.039, 9.778, 20.058], [3.823, 0.407, 21.687], [2.253, 8.287, 16.112], [5.586, 9.497, 22.171], [5.578, 2.816, 23.699], [2.042, 7.024, 19.832], [3.836, 8.382, 21.882], [3.849, 4.326, 18.149], [3.83, 1.666, 23.268], [9.235, 3.139, 18.073], [3.832, 3.13, 21.874], [5.553, 4.444, 20.038], [7.335, 6.915, 23.276], [0.338, 8.386, 21.88], [0.34, 5.663, 21.687], [7.328, 3.136, 21.88], [0.18, 0.539, 19.539], [0.338, 6.92, 23.27], [2.087, 9.504, 22.173], [3.84, 5.659, 21.691], [3.937, 0.469, 19.545], [5.833, 3.406, 16.29], [3.803, 9.509, 18.163], [7.331, 1.67, 23.27], [9.09, 8.066, 23.702], [2.072, 10.105, 12.297], [0.838, 6.743, 17.462], [7.308, 0.128, 12.323], [0.45, 9.675, 17.964], [0.904, 9.214, 10.332], [2.285, 1.87, 14.569], [2.585, 5.694, 15.387], [8.899, 0.54, 15.911], [10.044, 8.894, 15.904], [4.04, 8.276, 14.002], [8.176, 8.604, 11.708], [0.426, 4.185, 18.118], [5.472, 7.969, 17.492], [5.347, 9.821, 13.469], [5.983, 8.29, 12.175], [7.336, 2.284, 14.951], [2.158, 9.093, 14.239], [3.643, 0.296, 14.308], [7.657, 8.992, 17.243], [4.125, 6.057, 14.093], [8.61, 3.506, 16.245], [8.952, 1.753, 19.546]]}, "structure_after_r2SCAN": {"cell_angstrom": [10.5, 10.5, 29.0], "elements": "Si Si O O O Si O Si Si O O Si O O Si O O O O O O Si O O Si Si Si Si O O O Si O O O O Si O Si O O O O O Si O O O Si O O Si O Si O O Si O O O Si O Si O O O O O Si O Si O O O O Hf O Hf O Hf O O Hf O Hf Hf O O Hf O O O Hf O Hf O Hf O O O Hf O Hf O Hf Hf O Hf O O O O O O O O O O O O Hf O O O O Hf Hf O O Hf O O O Hf Hf Hf O Hf O O Hf O O O O O Ca Zr O O O O Ca O Ca Zr O Ca Zr O O Zr O O", "tags": "01101100010001111011011010111101100111011111110010010011101000001100010021211111222212222112121221111122111221211121212122121212122221222111221111111111111111111111", "positions_angstrom": [[5.265, 9.789, 6.354], [7.476, 5.82, 9.376], [5.95, 2.13, 12.814], [4.364, 3.748, 6.758], [8.542, 5.366, 10.507], [10.047, 2.956, 12.782], [2.082, 4.79, 7.409], [4.171, 7.804, 8.367], [0.012, 1.104, 7.081], [4.729, 10.381, 11.612], [4.382, 6.175, 8.086], [0.307, 8.926, 6.089], [2.952, 1.602, 7.564], [1.061, 0.026, 15.155], [0.372, 6.941, 12.448], [10.124, 4.185, 13.822], [4.412, 6.17, 11.916], [5.263, 8.869, 7.731], [0.696, 1.931, 13.131], [8.554, 2.272, 12.795], [6.665, 4.502, 8.879], [2.094, 6.461, 16.368], [1.799, 2.917, 9.294], [0.81, 10.486, 6.192], [10.286, 10.273, 16.245], [8.231, 9.89, 6.326], [9.017, 5.32, 14.156], [5.208, 7.261, 11.096], [6.383, 10.033, 15.147], [3.325, 1.99, 12.07], [0.596, 0.721, 8.579], [7.42, 10.338, 16.365], [7.516, 4.762, 14.003], [3.448, 6.298, 5.718], [4.139, 8.991, 5.428], [9.374, 8.365, 9.851], [3.262, 0.439, 11.527], [7.248, 2.277, 10.483], [2.056, 1.378, 8.897], [1.762, 6.954, 13.256], [0.531, 6.067, 11.036], [7.244, 6.516, 17.338], [6.435, 6.828, 10.072], [4.072, 3.92, 13.494], [10.084, 4.869, 10.439], [6.897, 1.058, 17.326], [1.498, 8.148, 5.298], [10.365, 4.466, 8.885], [7.303, 1.599, 11.973], [6.758, 9.815, 5.667], [2.825, 8.132, 7.509], [6.127, 3.24, 9.776], [8.307, 6.558, 8.178], [2.994, 7.885, 5.901], [10.587, 8.512, 12.228], [2.75, 0.414, 9.943], [4.619, 3.005, 12.331], [8.932, 0.849, 6.718], [9.414, 6.491, 13.067], [9.318, 9.075, 5.4], [3.603, 5.219, 6.979], [0.397, 2.699, 6.97], [4.455, 2.186, 7.365], [5.073, 0.924, 6.528], [5.093, 3.687, 10.936], [10.252, 3.519, 11.276], [5.297, 2.321, 8.764], [10.45, 8.149, 7.507], [1.056, 3.74, 8.079], [4.137, 7.977, 9.976], [9.045, 8.014, 8.337], [8.076, 9.159, 7.759], [1.996, 5.316, 23.406], [9.026, 6.024, 15.61], [8.992, 5.316, 23.403], [9.125, 7.447, 17.074], [3.279, 6.643, 17.51], [3.753, 5.527, 19.364], [7.225, 4.037, 18.043], [7.223, 0.069, 19.366], [8.985, 2.506, 23.462], [1.99, 0.065, 23.412], [0.243, 1.357, 23.04], [0.246, 0.104, 21.457], [1.994, 8.274, 18.282], [8.998, 9.195, 21.943], [8.996, 0.067, 23.414], [0.242, 2.83, 21.654], [3.744, 6.606, 23.039], [5.389, 6.149, 15.257], [5.458, 6.612, 19.252], [5.493, 7.756, 23.466], [7.234, 5.59, 19.332], [5.489, 0.065, 23.399], [2.153, 2.839, 17.996], [7.251, 0.098, 21.456], [1.994, 3.943, 21.935], [9.054, 4.224, 19.775], [2.03, 4.162, 19.779], [1.828, 1.389, 19.335], [6.93, 4.947, 16.004], [5.558, 9.43, 19.753], [8.989, 3.941, 21.937], [7.23, 5.352, 21.456], [0.309, 5.421, 19.346], [5.414, 2.842, 18.068], [2.017, 2.665, 15.966], [5.486, 3.945, 21.939], [1.996, 2.508, 23.463], [9.171, 6.659, 18.996], [1.994, 7.758, 23.464], [-0.089, 1.163, 17.324], [1.908, 9.471, 19.85], [3.824, 1.574, 17.775], [7.248, 8.076, 21.654], [5.629, 1.427, 19.543], [5.489, 5.314, 23.417], [8.972, 9.487, 19.848], [3.732, 0.096, 21.451], [2.062, 8.029, 15.864], [5.494, 9.187, 21.935], [5.486, 2.506, 23.463], [1.954, 6.74, 19.639], [3.745, 8.072, 21.646], [3.77, 4.094, 17.918], [3.738, 1.356, 23.032], [9.095, 2.936, 17.904], [3.741, 2.82, 21.638], [5.464, 4.163, 19.81], [7.243, 6.605, 23.04], [0.246, 8.076, 21.644], [0.248, 5.353, 21.452], [7.236, 2.826, 21.644], [0.068, 0.256, 19.331], [0.246, 6.609, 23.034], [1.995, 9.194, 21.937], [3.748, 5.349, 21.455], [3.842, 0.245, 19.317], [5.763, 3.339, 16.069], [3.633, 9.316, 17.914], [7.239, 1.359, 23.035], [8.999, 7.756, 23.466], [2.111, 10.014, 12.148], [0.718, 6.53, 17.317], [7.356, 0.04, 12.261], [0.278, 9.347, 17.742], [0.957, 9.124, 10.309], [2.188, 1.663, 14.431], [2.454, 5.418, 15.256], [8.776, 0.412, 15.662], [9.775, 8.738, 15.684], [3.996, 8.166, 13.863], [8.3, 8.514, 11.864], [0.331, 3.909, 17.911], [5.36, 7.879, 17.406], [5.302, 9.666, 13.426], [6.041, 8.181, 12.149], [7.275, 2.178, 14.868], [2.101, 8.938, 14.055], [3.578, 0.133, 14.208], [7.62, 9.133, 17.438], [3.954, 5.942, 13.946], [8.545, 3.4, 16.07], [8.843, 1.465, 19.32]]}, "run_times": ["melt and quench of 2 cells with the learned potential PET-MAD, 64 runs (164 atoms): 1,963 to 5,732 s each on 4 vCPUs (AMD EPYC, Intel Xeon).", "r²SCAN relaxation, 127 runs (164 atoms): 104 to 916 s each on 16 vCPUs (AMD EPYC, Intel Xeon).", "HSE06 single point, 4 runs (164 atoms): 477 to 692 s each on 16 vCPUs (AMD EPYC, Intel Xeon)."]}